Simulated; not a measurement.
{"material": "amorphous Al₃₄Hf₃₄Y₃₂ oxynitride with 32% N", "family": "amorphous high-κ oxides", "design": {"base": "Al", "second": "Y", "second_percent": 32, "third": "Hf", "third_percent": 34, "fourth": null, "fourth_percent": 0, "nitrogen": 32}, "nominal_atomic_percent": {"Al": 13.94, "Hf": 13.94, "N": 18.88, "O": 40.13, "Y": 13.12}, "method": "One cell of this glass, which learned potentials quenched from the melt and DFT then relaxed. One cell's values scatter about the glass's. Springs kept the hot anions from pairing. So fast a quench leaves more disorder than a real glass has, and the composition may really crystallise or unmix. VASP then calculated the cells in r²SCAN+rVV10 at one k-point, without spin. A cell counts as relaxed if no force is over 0.15 eV/Å. A learned potential proposes how the ions follow a strain or a field, and directions in which it slides are pinned. That can leave one cell's modulus a fifth too high. The moduli are Voigt's averages, an upper bound. Neighbours are counted within 1.32 times the cation's usual distance to its three nearest anions, and their means are over the cations. The mean bond length averages each kind of bond's median. The formation energy is from the elements' crystals and molecules, whose runs had their own cutoff and k-meshes, with no correction. The electrons' responses are plain r²SCAN's. The spectrum is of independent electrons on a finer mesh, with the empty bands raised by HSE06's shift. Tauc's line is fitted where α is 30,000 to 200,000 per cm, and no gap is given where it ends well below the cells' lowest transitions. The index is at 633 nm, from ε∞ in a finite field, with that spectrum's dispersion.", "check_against_measurements": {"summary": "Against measurements on dense films and bulk glasses of oxides and oxynitrides, this method's mean error, and its root-mean-square error in a change, were: density 1% low and 5% (45 cases); Young's modulus 18% low and 21% (29 cases); index 1% high and 3% (34 cases); dielectric constant κ 3% low and 37% (76 cases); Tauc gap 13% low and 23% (31 cases, and 1 with no value). Over amorphous materials of all sorts, they were 1% high and 2% for 50 bond lengths, and 1% high and 13% for 53 coordination numbers. No formation energy or thermal conductivity was compared.", "properties": {"density": {"bar": "met", "least_change_taken_as_resolved": "12%"}, "Young's modulus": {"bar": "missed, with an error in a change of 21% (23% among films), against a bar of 11% and 64% for predicting no change", "least_change_taken_as_resolved": "26%"}, "refractive index": {"bar": "missed, with an error in a change of 4.1% among films, against a bar of 3.5% and 19% for predicting no change", "least_change_taken_as_resolved": "7%"}, "dielectric constant κ": {"bar": "missed, with an error in a change of 37% (45% among films), against a bar of 15% and 90% for predicting no change", "least_change_taken_as_resolved": "57%"}, "Tauc gap": {"bar": "missed, with an error in a change of 23%, against a bar of 9% and 39% for predicting no change", "least_change_taken_as_resolved": "26%"}, "mean bond length": {"bar": "missed, with an error in a change of 2.7% among films, against a bar of 2% and 22% for predicting no change", "least_change_taken_as_resolved": "4%"}, "mean coordination number": {"bar": "missed, with an error in a change of 13% (15% among films), against a bar of 10% and 69% for predicting no change", "least_change_taken_as_resolved": "17%"}}}, "atoms_in_the_cell": {"Al": 14, "Hf": 14, "N": 19, "O": 40, "Y": 13}, "density_g_per_cm3": 6.254, "youngs_modulus_gpa": 142.836, "mean_coordination": 5.341, "mean_bond_length_angstrom": 2.111, "formation_energy_ev_per_atom": -2.944, "static_dielectric_constant": 17.308, "refractive_index": 2.115, "tauc_gap_ev": 4.007, "bulk_modulus_gpa": 123.149, "shear_modulus_gpa": 54.655, "electronic_dielectric_constant": 4.285, "hse06_gap_between_levels_at_gamma_ev": 4.058, "failures": [], "structure_from_the_learned_potential": {"cubic_cell_side_angstrom": 10.97, "positions_angstrom": {"Al": [[5.314, 9.523, 10.685], [1.241, 1.174, 8.796], [8.612, 7.096, 1.197], [5.645, 4.625, 2.565], [8.882, 0.897, 1.359], [3.511, 3.086, 7.728], [9.605, 4.446, 6.234], [10.036, 9.055, 6.556], [10.06, 9.144, 2.029], [9.297, 2.045, 9.902], [3.401, 1.139, 0.175], [2.541, 7.089, 4.671], [7.948, 9.658, 4.317], [4.903, 9.348, 5.544]], "Hf": [[4.865, 4.674, 5.221], [2.895, 5.357, 2.357], [6.241, 6.564, 10.555], [0.823, 6.798, 7.506], [4.094, 4.368, 10.614], [5.349, 7.531, 2.65], [5.49, 1.454, 6.359], [7.655, 2.352, 4.135], [2.8, 9.284, 9.484], [5.647, 10.828, 2.659], [1.73, 4.309, 5.332], [7.273, 9.29, 8.043], [6.732, 3.986, 7.846], [9.223, 6.358, 9.088]], "N": [[2.223, 4.91, 0.481], [3.239, 5.759, 5.882], [0.366, 4.901, 6.681], [6.068, 9.263, 4.041], [5.985, 5.502, 6.709], [9.704, 8.288, 0.402], [6.742, 3.025, 5.856], [0.212, 6.041, 9.503], [3.291, 7.383, 2.838], [5.694, 5.042, 9.396], [5.918, 5.996, 3.88], [1.412, 5.634, 3.813], [1.618, 8.957, 0.026], [0.655, 8.024, 5.726], [10.047, 7.833, 7.954], [4.061, 3.922, 3.289], [5.162, 2.43, 8.124], [4.142, 10.783, 10.112], [5.01, 5.636, 1.144]], "O": [[5.711, 8.456, 6.866], [1.805, 10.874, 3.912], [0.542, 8.298, 2.562], [3.71, 2.972, 5.899], [7.073, 3.654, 2.673], [8.965, 5.66, 5.123], [8.308, 0.42, 4.609], [1.467, 10.427, 8.391], [3.388, 8.538, 5.27], [9.427, 2.793, 5.458], [8.168, 5.797, 10.909], [7.92, 2.164, 0.262], [1.972, 2.33, 7.758], [7.948, 2.288, 8.653], [5.665, 1.358, 4.042], [6.762, 10.082, 9.836], [7.341, 0.122, 1.876], [2.54, 7.78, 8.121], [9.267, 2.225, 2.657], [1.888, 1.657, 10.385], [10.136, 3.439, 10.611], [6.749, 0.138, 7.133], [7.371, 7.477, 8.985], [3.676, 0.631, 1.939], [8.679, 4.848, 7.786], [1.321, 2.606, 4.3], [8.348, 8.838, 5.881], [4.758, 7.996, 9.915], [10.648, 10.703, 5.949], [9.714, 5.976, 2.039], [6.931, 7.611, 1.31], [8.891, 8.551, 3.268], [10.525, 1.666, 8.577], [4.098, 10.948, 5.838], [9.089, 10.157, 8.04], [3.151, 4.535, 8.724], [10.14, 10.847, 2.251], [4.582, 2.489, 0.087], [9.627, 0.469, 10.743], [4.907, 9.311, 1.45]], "Y": [[0.695, 6.91, 0.559], [6.229, 1.375, 9.856], [10.736, 1.051, 4.038], [10.498, 6.83, 4.026], [8.953, 1.112, 6.97], [4.407, 6.562, 7.841], [3.251, 1.747, 3.877], [0.985, 3.98, 9.569], [10.428, 9.668, 9.809], [8.882, 3.985, 1.305], [1.862, 9.998, 5.953], [7.209, 6.835, 5.514], [2.392, 9.429, 2.172]]}}, "structure_relaxed_by_dft": {"cubic_cell_side_angstrom": 10.945, "positions_angstrom": {"Al": [[5.313, 9.495, 10.671], [1.237, 1.175, 8.773], [8.588, 7.075, 1.191], [5.628, 4.612, 2.551], [8.857, 0.891, 1.347], [3.504, 3.082, 7.72], [9.582, 4.427, 6.22], [10.026, 9.029, 6.545], [10.027, 9.112, 2.028], [9.272, 2.053, 9.873], [3.389, 1.144, 0.188], [2.495, 7.083, 4.68], [7.919, 9.629, 4.316], [4.892, 9.326, 5.526]], "Hf": [[4.863, 4.665, 5.207], [2.874, 5.332, 2.364], [6.239, 6.563, 10.518], [0.854, 6.767, 7.501], [4.08, 4.358, 10.592], [5.323, 7.498, 2.634], [5.465, 1.459, 6.341], [7.627, 2.344, 4.114], [2.81, 9.273, 9.463], [5.621, 10.798, 2.646], [1.729, 4.289, 5.342], [7.255, 9.285, 8.014], [6.72, 3.971, 7.85], [9.209, 6.337, 9.064]], "N": [[2.213, 4.892, 0.483], [3.219, 5.746, 5.882], [0.358, 4.887, 6.673], [6.049, 9.233, 4.027], [5.971, 5.493, 6.695], [9.678, 8.265, 0.395], [6.718, 3.023, 5.842], [0.239, 6.029, 9.472], [3.264, 7.365, 2.838], [5.681, 5.037, 9.379], [5.917, 5.974, 3.871], [1.395, 5.606, 3.816], [1.613, 8.941, 0.016], [0.671, 7.996, 5.707], [10.049, 7.807, 7.927], [4.054, 3.897, 3.28], [5.151, 2.431, 8.119], [4.141, 10.767, 10.11], [4.987, 5.636, 1.138]], "O": [[5.686, 8.448, 6.857], [1.793, 10.85, 3.904], [0.535, 8.264, 2.551], [3.706, 2.962, 5.891], [7.053, 3.644, 2.65], [8.935, 5.632, 5.108], [8.288, 0.412, 4.594], [1.468, 10.411, 8.376], [3.383, 8.514, 5.26], [9.401, 2.782, 5.442], [8.159, 5.789, 10.873], [7.905, 2.166, 0.257], [1.969, 2.322, 7.728], [7.934, 2.289, 8.627], [5.655, 1.353, 4.027], [6.754, 10.054, 9.822], [7.302, 0.127, 1.84], [2.55, 7.793, 8.09], [9.246, 2.208, 2.646], [1.881, 1.662, 10.366], [10.099, 3.456, 10.578], [6.735, 0.145, 7.119], [7.365, 7.452, 8.928], [3.673, 0.632, 1.941], [8.668, 4.835, 7.766], [1.314, 2.602, 4.289], [8.328, 8.824, 5.883], [4.751, 7.983, 9.886], [10.628, 10.673, 5.942], [9.683, 5.962, 2.038], [6.917, 7.605, 1.303], [8.864, 8.526, 3.27], [10.505, 1.686, 8.555], [4.088, 10.929, 5.797], [9.079, 10.13, 8.027], [3.137, 4.53, 8.704], [10.117, 10.813, 2.237], [4.573, 2.486, 0.099], [9.613, 0.482, 10.708], [4.884, 9.281, 1.448]], "Y": [[0.705, 6.885, 0.561], [6.213, 1.36, 9.854], [10.707, 1.048, 4.034], [10.466, 6.803, 4.024], [8.933, 1.106, 6.949], [4.413, 6.575, 7.815], [3.242, 1.739, 3.877], [0.975, 3.951, 9.536], [10.416, 9.642, 9.789], [8.867, 3.976, 1.314], [1.867, 9.981, 5.949], [7.201, 6.822, 5.509], [2.373, 9.406, 2.174]]}}, "run_times": ["melt and quench on the learned potential PET-MAD-S 1.6 (with VASP's single points, to correct its pressure), 6 runs (98 to 100 atoms): 5,736 to 8,109 s each on 4 vCPUs (AMD EPYC, Intel Xeon).", "r²SCAN+rVV10 relaxation in VASP, 6 runs (98 to 100 atoms): 288 to 606 s each on 16 vCPUs (AMD EPYC, Intel Xeon).", "r²SCAN response to a field in VASP, 4 runs (100 atoms): 1,252 to 1,715 s each on 16 vCPUs (AMD EPYC).", "r²SCAN+rVV10 force constants in VASP, 4 runs (100 atoms): 467 to 869 s each on 16 vCPUs (AMD EPYC, Intel Xeon).", "r²SCAN+rVV10 elastic constants in VASP, 6 runs (98 to 100 atoms): 808 to 1,021 s each on 16 vCPUs (AMD EPYC, Intel Xeon).", "HSE06 levels in VASP, 4 runs (100 atoms): 257 to 301 s each on 16 vCPUs (AMD EPYC).", "r²SCAN optical spectrum in VASP, 4 runs (100 atoms): 788 to 838 s each on 16 vCPUs (AMD EPYC)."]}